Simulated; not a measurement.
{"formula": "CaInMo2O8", "space_group": "I-4", "property": "altermagnetism and spin splitting", "method": {"name": "r²SCAN+U (U = 2.7 eV on Mo)", "program": "dft", "known_error": "Its classing of a given order agreed with a second analysis for all 137 antiferromagnets in our tests, so it is as sure as the calculated order and structure."}, "notes": ["The remaining notes are on the crystal's structure and ground state.", "The gap in r²SCAN+U may be too narrow, but a U on Mo or W can also open a gap in a crystal that is really a metal.", "r²SCAN+U can choose the wrong magnetic order, or give one to a crystal that really has none.", "A U can give moments to a compound with one d electron that really has none, as it does the metal SrVO₃, and VO₂, whose ions really pair."], "values": {"is_altermagnet": false, "largest_spin_moment_within_a_sphere_μB": 0.44}, "structure": {"cell": {"a": 5.094, "c": 11.222}, "sites": [["Ca", "2a", 0, 0, 0], ["In", "2c", 0, 0.5, 0.25], ["Mo", "2b", 0, 0, 0.5], ["Mo", "2d", 0, 0.5, 0.75], ["O", "8g", 0.1682, 0.2413, 0.4142], ["O", "8g", 0.186, 0.7572, 0.8302]], "relaxed_in": "r²SCAN+U (U = 2.7 eV on Mo)", "starting_structure": "a calculated one from the Alexandria database"}, "ground_state": {"method": "r²SCAN+U", "program": "dft", "energy_above_hull_meV_per_atom": 60, "magnetic_order": "antiferromagnetic"}, "notes_on_the_results": {"notes": ["In the calculated order, spins are opposed in all of the Mo2–Mo2 pairs at 5.09 Å and in half at 6.67 Å. An element's sites are numbered as they come in the structure. The real crystal's pattern can be another.", "It isn't an altermagnet, since a translation takes one spin's atoms to the other's, which makes the two spins' bands the same at every k-point. None of the orders that were searched is one."]}}